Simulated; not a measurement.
{"formula": "C13H8CuF3N2Se", "space_group": "C2/m", "property": "electric field gradients and quadrupole couplings", "method": {"name": "r²SCAN+rVV10", "program": "dft", "known_error": "In our tests on 74 crystals, 83 quadrupole couplings of various elements lay typically 10% from the measured ones, and within 25% four times in five, though small ones can be far off."}, "notes": ["The gradients are for atoms at rest. Vzz is the tensor's principal value of largest size. A coupling is the size of eQVzz/h, for the isotope's tabulated quadrupole moment Q (Stone, IAEA, INDC(NDS)-0833, 2021). A site's number counts its element's sites in the structure's order.", "Our tests had no ²H, and no ¹⁴N in a molecule. Where water or a CH₃, NH₃ or NH₄ group turns, a measured coupling is an average, and can be far smaller.", "The remaining notes are on the crystal's structure and ground state.", "r²SCAN+rVV10 puts Cu's and Ag's filled d levels too high, so such a compound's gap is typically 0.6 to 1.1 eV too narrow, and can close."], "caution": "Some of these results are doubtful; see the notes after them.", "structure": {"cell": {"a": 9.819, "b": 17.876, "c": 7.83, "beta": 114.78}, "sites": [["N", "8j", 0.0547, 0.1554, 0.8694], ["H", "8j", 0.056, 0.4117, 0.8846], ["H", "8j", 0.1342, 0.0996, 0.7005], ["H", "8j", 0.1577, 0.3399, 0.6886], ["H", "8j", 0.2066, 0.2138, 0.5815], ["Cu", "4g", 0, 0.0708, 0], ["C", "4i", 0.2407, 0, 0.4316], ["C", "8j", 0.0304, 0.3598, 0.9363], ["C", "8j", 0.0304, 0.2228, 0.9314], ["C", "8j", 0.0631, 0.2913, 0.867], ["C", "8j", 0.1163, 0.1542, 0.7473], ["C", "8j", 0.1289, 0.2882, 0.7383], ["C", "8j", 0.1562, 0.2192, 0.6802], ["Se", "4i", 0.2229, 0, 0.1742], ["F", "4i", 0.1079, 0, 0.4445], ["F", "8j", 0.1833, 0.4395, 0.4691]], "relaxed_in": "r²SCAN+rVV10", "starting_structure": "a measured one from the Crystallography Open Database"}, "values": {"sites": {"N": {"Vzz_1e21_V_per_m2": -7.18, "asymmetry": 0.15, "isotope": "14N", "quadrupole_coupling_size_MHz": 3.55, "highest_NQR_line_MHz": 2.79}, "H1": {"Vzz_1e21_V_per_m2": 2.8, "asymmetry": 0.07, "isotope": "2H", "quadrupole_coupling_size_MHz": 0.193, "highest_NQR_line_MHz": 0.148}, "H2": {"Vzz_1e21_V_per_m2": 2.81, "asymmetry": 0.07, "isotope": "2H", "quadrupole_coupling_size_MHz": 0.194, "highest_NQR_line_MHz": 0.149}, "H3": {"Vzz_1e21_V_per_m2": 2.78, "asymmetry": 0.06, "isotope": "2H", "quadrupole_coupling_size_MHz": 0.192, "highest_NQR_line_MHz": 0.147}, "H4": {"Vzz_1e21_V_per_m2": 2.92, "asymmetry": 0.06, "isotope": "2H", "quadrupole_coupling_size_MHz": 0.201, "highest_NQR_line_MHz": 0.154}, "Cu": {"Vzz_1e21_V_per_m2": 2.91, "asymmetry": 0.2, "Vzz_axis": "at 87° to its shortest bond (to N)", "isotope": "63Cu", "quadrupole_coupling_size_MHz": 15.5, "highest_NQR_line_MHz": 7.8}, "C1": {"Vzz_1e21_V_per_m2": -3.61, "asymmetry": 0.0}, "C2": {"Vzz_1e21_V_per_m2": 3.01, "asymmetry": 0.38}, "C3": {"Vzz_1e21_V_per_m2": -2.14, "asymmetry": 0.94}, "C4": {"Vzz_1e21_V_per_m2": 2.88, "asymmetry": 0.1}, "C5": {"Vzz_1e21_V_per_m2": 2.96, "asymmetry": 0.73}, "C6": {"Vzz_1e21_V_per_m2": 3.54, "asymmetry": 0.14}, "C7": {"Vzz_1e21_V_per_m2": 2.79, "asymmetry": 0.19}, "Se": {"Vzz_1e21_V_per_m2": 53.9, "asymmetry": 0.34}, "F1": {"Vzz_1e21_V_per_m2": 27.0, "asymmetry": 0.03}, "F2": {"Vzz_1e21_V_per_m2": 27.2, "asymmetry": 0.03}}}, "ground_state": {"method": "r²SCAN+rVV10", "program": "dft", "energy_above_hull_meV_per_atom": 297, "magnetic_order": "none"}, "notes_on_the_results": {"notes": ["By Löwdin's projections, Cu's d orbitals hold 9.75 electrons, and dxy + dx²−y² − (dxz + dyz)/2 − dz² is +0.02, with z along the axis of Vzz. These counts move charge from anions to cations, so they compare only between sites with like neighbours, and to about 0.03 electron. A positive imbalance makes Vzz more positive, but uneven p orbitals, which aren't counted, often outweigh it.", "Where the asymmetry is near 1, Vzz's sign and axis say little.", "The remaining notes are on the crystal's structure and ground state.", "Its volume ends 5% smaller than in the measured structure from which it began. The calculation leaves out thermal and zero-point expansion."]}, "run_times": {"this_property": ["r²SCAN+rVV10 single point with electric field gradients (56 atoms, 60 k-points): 23 s on 16 vCPUs (AMD EPYC).", "r²SCAN+rVV10 single point (56 atoms, 60 k-points): 37 s on 16 vCPUs (Intel Xeon).", "Together these used 16 vCPU-minutes."]}}